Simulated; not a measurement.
{"formula": "Mg2NiIrAs2", "space_group": "Ibam", "property": "Bader charges", "method": {"name": "r²SCAN, with Bader's analysis of the density", "program": "our DFT code", "known_error": "In our tests on over 100 crystals, our DFT code's and VASP's mean charges of an element differed by 0.01 e in the median, and by about 0.3 e at most, in perchlorates, where our DFT code's match a calculation with all the electrons."}, "notes": ["A Bader charge is not an oxidation state: in a salt it's usually smaller, and in an alloy it also counts how the atoms share the space.", "Our own script averages the atoms' charges, and gives any maximum of the density on a bond between two like atoms of a non-metal or metalloid to those atoms.", "Electrons between the atoms, as in an electride, count as an atom's unless the density has a maximum there.", "The values leave out spin–orbit coupling."], "caution": "The crystal's structure or ground state is in some doubt; see the notes after the results.", "structure": {"cell": {"a": 5.627, "b": 12.131, "c": 5.724}, "sites": [["Mg", "8j", 0.2414, 0.3434, 0], ["Ni", "4a", 0, 0, 0.25], ["Ir", "4b", 0.5, 0, 0.25], ["As", "8j", 0.2277, 0.1226, 0]], "relaxed_in": "r²SCAN", "starting_structure": "a calculated one from the Alexandria database"}, "values": {"mean_charges_e": {"Mg": 1.63, "Ni": -0.13, "Ir": -1.05, "As": -1.03}, "mean_basin_volumes_Å3": {"Mg": 6.0, "Ni": 12.9, "Ir": 21.2, "As": 25.8}}, "ground_state": {"method": "r²SCAN", "program": "our DFT code", "energy_above_hull_meV_per_atom": 91, "magnetic_order": "antiferromagnetic"}, "notes_on_the_results": {"notes": ["The remaining notes are on the crystal's structure and ground state.", "DFT often gives a metal weak moments that the real one lacks, so this one's may not be real."]}, "run_times": {"this_property": ["Our DFT code, r²SCAN single point with Bader charges (24 atoms, 216 k-points, spin-polarised): 2.2 min on 16 vCPUs (Intel Xeon)."]}}